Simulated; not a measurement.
{"fragment": "SiF3I", "formula": "SiF3I", "face": "PtSi(011)", "about": "Part of a network of reactions for the thermal atomic layer deposition of PtSi on itself. The slab was cut from the crystal at rev-vdW-DF2's lattice (a = 5.657, b = 3.626, c = 5.967 Å), and is 8.2 Å thick, with its lowest 50% of atoms held and Si outermost. In rev-vdW-DF2 it had the lowest surface energy of 37 endings of 9 low-index faces that aren't polar, each in its smallest cell, at chemical potentials midway between those of the film's equilibria with its two neighbouring solids. In rev-vdW-DF2's tests of this slab with Cl, CO and an adatom, a finer k-mesh than the energies' moved an energy of adsorption by up to 0.02 eV (1.4%), and more held layers by 0.11 eV (9.7%), where the percentages are of those energies' mean size.", "method": "Plane-wave PAW DFT. rev-vdW-DF2 made the structures and vibrations, from starts that learned potentials proposed, and r²SCAN+rVV10, optB88-vdW and RPBE are single points on those structures. optB88-vdW is close kin to rev-vdW-DF2, so their agreement shows little, and RPBE has no dispersion, so it binds large fragments too weakly. A star marks what is adsorbed. Each fragment is alone in its cell on a clean face, where a film that grows is crowded and rough. Energies are electronic, with no zero-point energy unless they say so. The slab is Pt48Si48, with its lowest 48 atoms held, in a cell of 1.58 nm² by 27.5 Å, with a dipole correction. Its k-mesh is 2×2 shifted for structures and 2×2 shifted for energies, which are extrapolated from a Gaussian smearing of 0.2 eV. Each energy had a search for lower electronic states. rev-vdW-DF2's also tested for a magnet, and the other methods have spin only where it found one. Free molecules and solids were relaxed in rev-vdW-DF2 too, in cells and meshes of their own, and each method has one cutoff for them and the slab. Atoms count as bonded within 1.22 times the sum of their covalent radii plus 0.1 Å, and hollows of different stacking aren't told apart. Wavenumbers are with the slab held still, so by the reduced mass the stretch of a bond to one of its atoms is too low, by up to about half where that atom is much the lighter.", "search": "The learned potential PET-MAD relaxed 112 starts, which were made by bringing the free molecule down onto the face, so a form that lies behind a barrier isn't among them. It then tried 96 changes to the lowest. Another learned potential relaxed 144 more starts. DFT relaxed 5 of the proposed structures.", "known_errors": ["Against 9 binding energies of H, O and small molecules on Ru, Rh and Ir, derived from measurements, the mean absolute error was 0.33 eV (29% of the mean size) in rev-vdW-DF2, 0.49 (43%) in r²SCAN+rVV10, 0.33 (29%) in optB88-vdW and 0.29 (25%) in RPBE. In rev-vdW-DF2, all of them were too strong. RPBE's error is mostly that of NH₃ and two alkanes, which it binds too weakly or not at all. In rev-vdW-DF2, 7 differences between them of over 0.2 eV (0.61 on average) were 25% off, and 100% had the right sign. So rev-vdW-DF2 missed our pass mark (0.2 eV and 25%, with differences under 50% off and 85% right in sign). Trends between faces are barely tested. No measured case had a halogen, a precursor or a large ligand, or was on Mo or a compound.", "A random 75 early fragments were searched again, about three times as hard and from another seed. In rev-vdW-DF2 that found a state over 0.1 eV lower (3% of a mean formation energy) in 6 of them, by at most 0.8 eV. The larger ones among them had had about 50 to 65 starts on PET-MAD, where later ones have 112."], "adsorption_energy_eV": {"reaction": "SiF3I(g) → SiF3I*", "rev-vdW-DF2": -0.34, "r²SCAN+rVV10": -0.4, "optB88-vdW": -0.45, "RPBE": 0.18, "range": "0.63 eV, 184% of their mean size (0.11 eV without RPBE)", "signs": "differ, but only by RPBE's"}, "formation_energy_eV": {"reaction": "3 HF(g) + SiH4(g) + HI(g) → SiF3I* + 4 H2(g)", "rev-vdW-DF2": -4.76, "r²SCAN+rVV10": -5.14, "optB88-vdW": -5.04, "RPBE": -3.8, "range": "1.34 eV, 29% of their mean size (0.38 eV without RPBE)", "signs": "agree"}, "desorption": {"about": "Whole, by detailed balance with an ideal gas, assuming that every collision sticks with no barrier, on 15 sites a nm². It may react sooner. The adsorbate's atoms vibrate harmonically on a rigid slab, with imaginary modes and those under 50 cm⁻¹ raised to that, which understates the entropy of what is loosely bound.", "°C": [200, 300, 400], "rev-vdW-DF2_zero_point_change_on_adsorbing_eV": 0.02, "free_energy_of_adsorption_at_10_Pa_eV": {"rev-vdW-DF2": [0.89, 1.13, 1.37], "r²SCAN+rVV10": [0.82, 1.06, 1.3], "optB88-vdW": [0.78, 1.02, 1.26]}, "log10_rate_constant_per_s": {"rev-vdW-DF2": [13.2, 13.6, 13.9], "r²SCAN+rVV10": [12.5, 13.1, 13.4], "optB88-vdW": [12.1, 12.7, 13.1], "range": [1.1, 0.9, 0.8]}, "unbound_at_this_structure_or_too_weakly_bound_for_a_rate_in": ["RPBE"]}, "in_rev-vdW-DF2": {"bonded": "no bond to the slab", "bonds_to_the_slab_Å": "none, and the nearest contact is 3.58 Å", "own_bonds_Å": {"F1–Si2": 1.58, "Si2–F3": 1.58, "Si2–F4": 1.58, "Si2–I5": 2.4}, "bader_charge_e": -0.03, "bader_charges_e": {"F1": -0.85, "Si2": 3.02, "F3": -0.84, "F4": -0.85, "I5": -0.5}, "work_function_eV": {"clean": 5.07, "with_it": 5.05}, "largest_move_of_a_slab_atom_Å": 0.02, "wavenumbers_cm-1": "9 12 17 24 28 34 167 169 229 303 309 446 804 937 945", "poses_and_their_eV_above_it_on_the_structures_mesh": [["no bond to the slab", 0.0], ["no bond to the slab", 0.03]], "structure_Å": "F1 0.00 0.00 3.00; Si2 1.46 -0.48 3.40; F3 1.44 -0.84 4.95; F4 1.78 -1.80 2.60; I5 3.08 1.24 2.94"}, "run_times": ["a search for a fragment's poses with the learned potential PET-MAD (101 atoms): 925 s on 16 vCPUs (Intel Xeon).", "relaxations with a learned potential, and not DFT (101 atoms): 15 s on one shared H100.", "rev-vdW-DF2 relaxation of a slab, 6 runs (96 to 101 atoms): 43 to 721 s each on 16 vCPUs (AMD EPYC, Intel Xeon).", "rev-vdW-DF2 single point on a slab, with a search for lower electronic states, 3 runs (96 to 101 atoms): 36 to 480 s each on 16 vCPUs (AMD EPYC, Intel Xeon).", "r²SCAN+rVV10 single point on a slab, with a search for lower electronic states, 2 runs (96 to 101 atoms): 139 to 168 s each on 16 vCPUs (AMD EPYC).", "optB88-vdW single point on a slab, with a search for lower electronic states, 2 runs (96 to 101 atoms): 39 to 54 s each on 16 vCPUs (AMD EPYC).", "RPBE single point on a slab, with a search for lower electronic states, 2 runs (96 to 101 atoms): 25 to 42 s each on 16 vCPUs (AMD EPYC, Intel Xeon).", "rev-vdW-DF2 force constants of an adsorbate by finite differences in the DFT code (101 atoms): 591 s on 16 vCPUs (AMD EPYC)."]}